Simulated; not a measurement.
{"formula": "YNi9Zn2", "space_group": "R-3m", "property": "orbital make-up of the electronic states", "method": {"name": "r²SCAN, with Löwdin's projections of the states", "program": "our DFT code", "known_error": "In our tests on 61 crystals, our DFT code and VASP agreed within 0.05 eV on a centre and 1 point on a share nine times in ten, but another choice of orbitals often changes a share by 10 to 60% of itself, and typically moves a centre by 0.1 eV, or by 0.3 for an early metal's d and 0.7 for a metal's p."}, "notes": ["Our DFT code projects the states on free atoms' orbitals, made orthogonal by Löwdin's method, and our own script averages over energy, so counts and shares are approximate.", "A shell's centre is the mean energy of the middle 80% of its filled states, over all its element's atoms, and its marks are the means around their 10% and 90% points. Its count includes its share of the bonds, so a formally empty shell has one too.", "In our tests against measurement (in arXiv:1505.05245 and arXiv:2007.11150), r²SCAN put the d states of Zn and Cd 1.6 to 3.2 eV too high.", "Energies are from the Fermi level, and states are counted down to −12 eV, or −17 for Y 4d and Zn 3d. A shell may have gaps between its marks, so its centre is a mean and needn't be a level. Weight in a distant band can pull a mark far out, and the centre too.", "Densities of states are of both spins, and are converged to about 5%, except beside narrow peaks and in dips. Those at the Fermi level are averaged over about 0.1 eV, so beside a steep edge they take in its tail.", "The rest of the states lies in shells that aren't named, such as most elements' outer s, or in no orbital, as between the atoms. Most metals' empty p shells aren't projected on, so their neighbours' counts and shares take in part of that weight.", "The d shell of Y is wide enough to take in part of the neighbours' states, so its weight in the filled states and at the Fermi level can be too high."], "caution": "The crystal's structure or ground state is in some doubt; see the notes after the results.", "structure": {"cell": {"a": 4.763, "c": 22.949}, "sites": [["Y", "3a", 0, 0, 0], ["Ni", "3b", 0, 0, 0.5], ["Ni", "6c", 0, 0, 0.3343], ["Ni", "18h", 0.1641, 0.8359, 0.2472], ["Zn", "6c", 0, 0, 0.1451]], "relaxed_in": "r²SCAN", "starting_structure": "a calculated one from the Alexandria database"}, "values": {"filled_shells": {"Y 4d": {"electrons_per_atom": 2.4, "centre_eV": -2.97, "lower_mark_eV": -5.2, "upper_mark_eV": -0.8}, "Ni 3d": {"electrons_per_atom": 8.9, "centre_eV": -2.02, "lower_mark_eV": -3.8, "upper_mark_eV": -0.6}, "Zn 3d": {"electrons_per_atom": 10.0, "centre_eV": -7.25, "lower_mark_eV": -7.5, "upper_mark_eV": -6.9}}, "states_at_the_fermi_level_per_eV_per_atom": 0.72, "mean_states_per_eV_per_atom_in_ranges_from_the_fermi_level": {"−1.5 to 0 eV": 1.84, "−0.3 to 0 eV": 0.91, "0 to 0.3 eV": 0.73, "0 to 1.5 eV": 0.54}, "shares_at_the_fermi_level_percent": {"Ni 3d": 81, "Y 4d": 3, "the rest": 16}, "states_at_the_fermi_level_per_eV_per_atom_of_its_element": {"Y 4d": 0.28, "Ni 3d": 0.77, "Zn 3d": 0.007}}, "ground_state": {"method": "r²SCAN", "program": "our DFT code", "energy_above_hull_meV_per_atom": 85, "magnetic_order": "ferromagnetic"}, "notes_on_the_results": {"notes": ["Within 1.5 eV of the Fermi level the density of states, per eV and atom and averaged over about 0.1 eV, is highest (2.49) at −1.15 eV. Within 1.5 eV of the Fermi level it is lowest (0.38) at +1.05 eV.", "The remaining notes are on the crystal's structure and ground state.", "Another structure of this formula, one from Alexandria in space group P4/mbm, lies 66 meV per atom below the crystal.", "DFT often gives a metal weak moments that the real one lacks, so this one's may not be real."]}, "run_times": {"this_property": ["Our DFT code, r²SCAN single point with density of states (12 atoms, 9×9×9 k-mesh, 16×16×16 k-mesh for the density of states, spin-polarised): 2.9 min on 16 vCPUs (Intel Xeon)."]}}